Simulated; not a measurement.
{"formula": "ZnMnSe2", "space_group": "R3m", "property": "electric field gradients and quadrupole couplings", "method": {"name": "r²SCAN", "program": "dft", "known_error": "In our tests on 74 crystals, none a known magnet or with a U, 83 quadrupole couplings lay typically 10% from the measured ones, but small ones can be far off, and in four salts with nearly degenerate d orbitals Fe's Mössbauer splittings were mostly 1.6 to 3 times too large."}, "notes": ["The gradients are for atoms at rest. Vzz is the tensor's principal value of largest size. A coupling is the size of eQVzz/h, for the isotope's tabulated quadrupole moment Q (Stone, IAEA, INDC(NDS)-0833, 2021). A site's number counts its element's sites in the structure's order.", "The gradients are those of the magnetic state, whose order, uneven filling of the orbitals or slight distortion can give a site a gradient or an asymmetry that the structure's symmetry forbids. Where it makes a site's atoms differ, the largest is given. An NQR line leaves out the hyperfine field of that order, which would split it.", "The remaining notes are on the crystal's structure and ground state.", "r²SCAN can choose the wrong magnetic order, or give one to a crystal that really has none."], "caution": "The crystal's structure or ground state is in some doubt; see the notes after the results.", "values": {"sites": {"Zn": {"Vzz_1e21_V_per_m2": 0.129, "asymmetry": 0.18, "isotope": "67Zn", "quadrupole_coupling_size_MHz": 0.381, "highest_NQR_line_MHz": 0.114}, "Mn": {"Vzz_1e21_V_per_m2": -0.35, "asymmetry": 0.79, "Vzz_axis": "at 27° to its shortest bond (to Se)", "isotope": "55Mn", "quadrupole_coupling_size_MHz": 2.8, "highest_NQR_line_MHz": 0.766}, "Se1": {"Vzz_1e21_V_per_m2": -6.41, "asymmetry": 0.04}, "Se2": {"Vzz_1e21_V_per_m2": 6.63, "asymmetry": 0.05}}}, "structure": {"cell": {"a": 4.052, "c": 20.132}, "sites": [["Zn", "3a", 0, 0, 0], ["Mn", "3a", 0, 0, 0.4994], ["Se", "3a", 0, 0, 0.3732], ["Se", "3a", 0, 0, 0.8779]], "relaxed_in": "r²SCAN", "starting_structure": "a calculated one from the Materials Project"}, "ground_state": {"method": "r²SCAN", "program": "dft", "energy_above_hull_meV_per_atom": 14, "magnetic_order": "antiferromagnetic"}, "notes_on_the_results": {"notes": ["By Löwdin's projections, Mn's d orbitals hold 5.37 electrons, and dxy + dx²−y² − (dxz + dyz)/2 − dz² is −0.01, with z along the axis of Vzz. These counts move charge from anions to cations, so they compare only between sites with like neighbours, and to about 0.03 electron. A positive imbalance makes Vzz more positive, but uneven p orbitals, which aren't counted, often outweigh it.", "The remaining notes are on the crystal's structure and ground state.", "A non-collinear magnetic order, of which none was calculated, is likely to be lower.", "In its magnetic order, a distortion shifts atoms by up to 0.02 Å, which is averaged out in the structure that is given.", "Without a U, the gap in r²SCAN of a compound with moments on an open d shell can be several times too narrow."]}, "run_times": {"this_property": ["r²SCAN single point with electric field gradients (16 atoms, 128 k-points, spin-polarised): 38 s on 16 vCPUs (AMD EPYC).", "r²SCAN single point (16 atoms, 128 k-points, spin-polarised): 53 s on 16 vCPUs (AMD EPYC).", "Together these used 24 vCPU-minutes."]}}